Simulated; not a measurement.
{"formula": "Ag7Au4Sb", "space_group": "C2/m", "property": "plasma frequency and Fermi velocity", "method": {"name": "r²SCAN", "program": "The DFT code and BoltzTraP2 26.3.1", "known_error": "In our tests on 28 metals, its plasma frequencies missed the measured ones by 13% in the median and were mostly too high, most of all in the magnets Fe and FeSn, at 1.7 and 2.6 times the measured."}, "notes": ["BoltzTraP2 interpolated the bands from 2018 irreducible k-points. The sums over the Fermi surface are at 300 K, without spin–orbit coupling. The plasma frequency is Drude's, unscreened. All electrons are taken to have one mean free path λ, which isn't calculated. Correlations that make electrons heavier are left out."], "structure": {"cell": {"a": 9.319, "b": 4.15, "c": 11.879, "beta": 109.63}, "sites": [["Ag", "2a", 0, 0, 0], ["Ag", "4i", 0.0001, 0, 0.2419], ["Ag", "4i", 0.3318, 0, 0.5911], ["Ag", "4i", 0.3356, 0, 0.838], ["Au", "4i", 0.3316, 0, 0.3241], ["Au", "4i", 0.3323, 0, 0.0808], ["Sb", "2c", 0, 0, 0.5]], "relaxed_in": "r²SCAN", "starting_structure": "a calculated one from the Alexandria database"}, "values": {"plasma_frequency_eV": 5.97, "rms_fermi_velocity_1e5_m_per_s": 10.0, "resistivity_times_mean_free_path_1e-16_ohm_m2": 14.4, "lowest_plasma_frequency_eV": 5.61, "highest_plasma_frequency_eV": 6.16, "resistivity_times_mean_free_path_along_best_axis_1e-16_ohm_m2": 13.7, "resistivity_times_mean_free_path_along_worst_axis_1e-16_ohm_m2": 15.9}, "ground_state": {"method": "r²SCAN", "program": "dft", "energy_above_hull_meV_per_atom": 36, "magnetic_order": "none"}, "notes_on_the_results": {"notes": ["The plasma frequency is 6.16 eV along b, 6.12 at 5° from [101] and 5.61 at 20° from [10−1], with a root mean square of 5.97. On their own k-mesh, these sums have 0.25 states per eV and atom at the Fermi level.", "The resistivity times λ is 13.7 × 10⁻¹⁶ Ω m² along b, 14.0 at 3° from [101] and 15.9 at 18° from [10−1], with a harmonic mean of 14.4."]}, "run_times": {"this_property": ["r²SCAN single point with band energies, 10 runs (12 atoms, 240 k-points): from 16 s (bands at 111 k-points) to 2.0 min (bands at 673 k-points) on 16 vCPUs, summing to 7.0 min.", "BoltzTraP2, band interpolation and Boltzmann transport, 4 runs (12 atoms, 6 bands): from 11 s (111 irreducible k-points) to 25 s (2,018 irreducible k-points) on 4 vCPUs (Intel Xeon), summing to 60 s.", "Together these used 1.9 vCPU-hours."]}}